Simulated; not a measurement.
{"formula": "La2Cd3Sn3", "space_group": "Pmmm", "property": "Bader charges", "method": {"name": "r²SCAN, with Bader's analysis of the density", "program": "our DFT code", "known_error": "In our tests on over 100 crystals, our DFT code's and VASP's mean charges of an element differed by 0.01 e in the median, and by about 0.3 e at most, in perchlorates, where our DFT code's match a calculation with all the electrons."}, "notes": ["Sites are numbered by element in the order of the structure's list, and are given only where an element's atoms differ by 0.05 e or more.", "A Bader charge is not an oxidation state: in a salt it's usually smaller, and in an alloy it also counts how the atoms share the space.", "Our own script averages the atoms' charges, and gives any maximum of the density on a bond between two like atoms of a non-metal or metalloid to those atoms.", "Electrons between the atoms, as in an electride, count as an atom's unless the density has a maximum there.", "The values leave out spin–orbit coupling."], "values": {"mean_charges_e": {"La": 1.29, "Cd": -0.23, "Sn": -0.63}, "charges_of_unlike_sites_e": {"Cd1": -0.27, "Cd2": -0.21, "Sn1": -0.7, "Sn2": -0.62, "Sn3": -0.58}, "mean_basin_volumes_Å3": {"La": 23.4, "Cd": 25.1, "Sn": 30.5}}, "structure": {"cell": {"a": 4.734, "b": 4.896, "c": 9.222}, "sites": [["La", "2q", 0, 0, 0.2554], ["Cd", "1e", 0, 0.5, 0], ["Cd", "2t", 0.5, 0.5, 0.241], ["Sn", "1b", 0.5, 0, 0], ["Sn", "1d", 0.5, 0, 0.5], ["Sn", "1g", 0, 0.5, 0.5]], "relaxed_in": "r²SCAN", "starting_structure": "a calculated one, made by putting other elements into a structure from the Materials Project or the Crystallography Open Database and relaxing it with the learned potential PET-OMat"}, "ground_state": {"method": "r²SCAN", "program": "our DFT code", "energy_above_hull_meV_per_atom": 63, "magnetic_order": "none"}, "run_times": {"this_property": ["Our DFT code, r²SCAN single point with Bader charges (8 atoms, 450 k-points): 35 s on 4 vCPUs (Intel Xeon)."]}}